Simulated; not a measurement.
{"formula": "NaOH", "space_group": "Pbcm", "property": "spin–orbit splittings at the band edges", "method": {"name": "r²SCAN with spin–orbit coupling", "program": "dft", "known_error": "In our tests on 11 semiconductors with no atom heavier than tellurium, r²SCAN's split-off energies were typically 5% under the measured ones (in Carrier and Wei, arXiv:cond-mat/0403409), while its gaps are usually too narrow, and its spin splittings have had only one test against measurement (Sakano et al., arXiv:1205.3005)."}, "notes": ["The bands, and so the gap, were made self-consistent with spin–orbit coupling, with no atom moved.", "The crystal has an inversion, which with time reversal keeps every level twofold, so no band's spins are split.", "The remaining notes are on the crystal's structure and ground state.", "The gap in r²SCAN is typically 20 to 30% too narrow, by our tests."], "structure": {"cell": {"a": 3.129, "b": 5.934, "c": 6.124}, "sites": [["Na", "4c", 0.1636, 0.25, 0], ["O", "4d", 0.2894, 0.5724, 0.25], ["H", "4d", 0.4522, 0.9835, 0.25]], "relaxed_in": "r²SCAN", "starting_structure": "a calculated one from the Materials Project"}, "values": {"r²SCAN_gap_without_the_coupling_eV": 4.33, "r²SCAN_gap_with_the_coupling_eV": 4.33, "valence_top_at": "Γ", "conduction_bottom_at": "Γ", "valence_spin_splitting_meV": 0, "valence_spin_splitting_coefficient_α_eV_Å": 0, "conduction_spin_splitting_meV": 0, "conduction_spin_splitting_coefficient_α_eV_Å": 0}, "ground_state": {"method": "r²SCAN", "program": "dft", "energy_above_hull_meV_per_atom": 0, "magnetic_order": "none"}, "notes_on_the_results": {"notes": ["Without the coupling, neither edge is a threefold level that lies clear of the other bands, so no split-off energy is given."]}, "run_times": {"this_property": ["r²SCAN+SOC single point with band energies (12 atoms, 90 k-points, with a search for the band edges over many further k-points): 5 s on 16 vCPUs (AMD EPYC)."]}}